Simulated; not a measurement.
{"formula": "TlCaTmBr6", "space_group": "P-31c", "property": "band gap", "method": {"name": "HSE06, without phonons or spin–orbit coupling, but for the values that name the coupling", "program": "our DFT code", "known_error": "In our tests on ten halides of Tl or Pb, HSE06 without spin–orbit coupling missed the measured gap by 0.3 eV on average, either way."}, "notes": ["Real 4f levels can lie within the gap, and absorb light below it.", "In our tests on five halides of Tl or Pb, HSE06's gap with the coupling was 0.4 to 1.0 eV narrower than the measured one.", "The remaining notes are on the crystal's structure and ground state.", "Tm is calculated as trivalent, with its 4f electrons held in the core, so their moment and levels are left out. Its PAW file is pslibrary's, regenerated with an added f projector that was set by agreement with VASP.", "Tm's empty 4f level may really lie below the conduction band, and narrow the gap.", "The ground state's values with spin–orbit coupling are our DFT code's without it, plus the changes that VASP finds in r²SCAN, since our DFT code can't add it with our PAW files that hold 4f electrons in the core."], "caution": "The crystal's structure or ground state is in some doubt; see the notes after the results.", "structure": {"cell": {"a": 7.318, "c": 13.657}, "sites": [["Tl", "2b", 0, 0, 0], ["Ca", "2c", "1/3", "2/3", 0.25], ["Tm", "2d", "2/3", "1/3", 0.25], ["Br", "12i", 0.0131, 0.3786, 0.6321]], "relaxed_in": "r²SCAN+rVV10", "starting_structure": "a calculated one from the Alexandria database"}, "values": {"band_gap_eV": 4.68, "gap_type": "indirect", "valence_top_at": "Γ", "conduction_bottom_at": "M", "least_direct_gap_eV": 4.9, "least_direct_gap_at": "Γ", "band_gap_with_spin_orbit_eV": 4.41, "least_direct_gap_with_spin_orbit_eV": 4.49}, "ground_state": {"method": "r²SCAN+rVV10", "program": "our DFT code", "energy_above_hull_meV_per_atom": 19, "band_gap_eV": 4.11, "band_gap_with_spin_orbit_eV": 3.84, "magnetic_order_without_4f_moments": "none"}, "notes_on_the_results": {"notes": ["The gap with spin–orbit coupling is HSE06's, less the 0.27 eV that the coupling takes from the gap in VASP's r²SCAN on this structure. That is only an estimate, and may be too wide, since VASP's band edges weren't searched for. The least direct gap with it is estimated in the same way. The coupling can't be added in our DFT code, since our PAW files with 4f electrons in the core are only scalar-relativistic.", "The remaining notes are on the crystal's structure and ground state.", "The ground state's band edges weren't searched for again with spin–orbit coupling, so its gap with that may be too wide."]}, "run_times": {"this_property": ["Our DFT code, HSE06 single point with band energies (18 atoms, 12 k-points, bands at 3 k-points): 3.4 min on 16 vCPUs (Intel Xeon)."]}}